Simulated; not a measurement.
{"formula": "Mg2PdSn2", "space_group": "C2/m", "property": "optical response and colour of a metal", "method": {"name": "r²SCAN", "program": "dft", "known_error": "In our tests on 21 metals, its reflectance near 633 nm missed the measured one by 4 percentage points in the median, but by 19 to 28 in copper, TiN and AuAl₂, and in an earlier test by 38 in VN."}, "notes": ["The spectrum is that of independent particles, without local fields or spin–orbit coupling. The free electrons' damping isn't calculated, but taken as 0.1 eV. The transitions between bands are smeared by 0.1 eV, and their lifetimes, which would smooth peaks and dips, are left out.", "A reflectance is a flat surface's at normal incidence, and the colour is that of its mirror reflection in daylight. They and ε are means over polarisations. The film is free-standing and has that mean ε, and the sunlight is AM1.5G. The sphere is far smaller than the wavelength, and a value for a range is a mean over photon energy. The dip is the lowest clear local minimum from 390 to 750 nm, and its place is only rough.", "The lowest plasmon is taken as the first energy at which ε₁ rises through zero with an ε₂ under 2, or under 5 if that zero is sharp. The strongest peak of energy loss can lie far higher. Over 8 eV ε₁ often grazes zero, so the plasmon can be many eV wide, and another zero could have counted. Its energy hasn't been tested against measurement.", "The remaining notes are on the crystal's structure and ground state.", "r²SCAN puts grey tin, the reference for Sn, about 0.1 eV per atom too far below white tin, the metal (against the real difference in Mehl et al., arXiv:2010.07168). So a metal's formation energy can be about 0.1 eV too high for each Sn atom, as our fit to measured intermetallics also finds, with a wide scatter. That changes its energy above the hull only where elemental Sn is a competing phase."], "caution": "The crystal's structure or ground state is in some doubt; see the notes after the results.", "structure": {"cell": {"a": 9.928, "b": 4.199, "c": 10.651, "beta": 98.69}, "sites": [["Mg", "4i", 0.0918, 0, 0.1909], ["Mg", "4i", 0.4059, 0, 0.3432], ["Pd", "4i", 0.1938, 0, 0.8105], ["Sn", "4i", 0.3019, 0, 0.593], ["Sn", "4i", 0.3659, 0, 0.0435]], "relaxed_in": "r²SCAN", "starting_structure": "a calculated one from the Alexandria database"}, "values": {"unscreened_plasma_energy_of_free_electrons_eV": 4.13, "least_unscreened_plasma_energy_over_polarisations_eV": 3.48, "polarisation_of_plasmon_and_onset": "in the direction in which the crystal conducts best", "lowest_plasmon_eV": 13.54, "interband_onset_eV": null, "reflectance_percent": {"450 nm": 60, "550 nm": 58, "633 nm": 57, "650 nm": 56}, "permittivity_at_633_nm": {"ε1": 2.6, "ε2": 27}, "dip_in_reflectance": {"wavelength_nm": 700, "reflectance_percent": 54}, "interband_ε2": {"0.5 eV": 44, "0.75 eV": 33, "1 eV": 32, "1.25 eV": 28, "1.5 eV": 25, "2 eV": 26, "3 eV": 16, "5 eV": 5.4}, "colour_CIELAB": {"L*": 81, "a*": -1, "b*": -2, "C*": 3}, "sunlight_absorbed_by_an_opaque_piece_percent": 40, "daylight_through_a_10_nm_film_percent": 17, "width_of_hyperbolic_range_eV": 0.0, "absorption_of_a_small_sphere_in_water_um2_per_um3": {"400 to 700 nm": 12, "700 to 1350 nm": 5.1}, "mean_interband_ε2_from_800_to_2500_nm": 31}, "ground_state": {"method": "r²SCAN", "program": "dft", "energy_above_hull_meV_per_atom": 31, "magnetic_order": "none"}, "notes_on_the_results": {"notes": ["The free electrons' plasma energy is 4.13 eV (4.9 along b, 3.9 at 36° from a and 3.5 at 28° from c). The plasmon is given for light polarised in the direction in which the crystal conducts best. That polarisation's ε₁ first rises through zero at 1.13 eV, but with an ε₂ of 23 that is too damped to count as a plasmon. The lowest zero that is sharp, or has little loss, is the plasmon at 13.54 eV.", "For light polarised in the direction in which the crystal conducts best, the ε₂ of the transitions between bands is already over 1 at 0.3 eV, the lowest energy that is looked at, so no onset is given. A clear window, in which it stays under 1 just above the plasmon, is looked for only where the plasmon lies under 5 eV.", "At 633 nm, by axis, ε is −1.4 + 22i at 34° from c, 4.1 + 28i at 15° from b and 5.1 + 30i at 29° from a. Depending on the polarisation, the reflectance runs from 54 to 60%, a contrast of 6 points.", "The absorption of a small sphere of it in water has no strong, clear peak between 0.5 and 5 eV, but rises to 96 μm² per μm³ by 5 eV. The sphere's plasmon needs ε₁ near −3.5 and a small ε₂.", "From 0.66 eV to 2.27 eV, ε₁ is negative for one polarisation and positive for another. But to count as hyperbolic it has to be larger in size than ε₂ in both, and no such range is 0.05 eV wide. Within that stretch it comes nearest at 1.36 eV, where ε is −10 + 29i at 45° from c and 9.5 + 28i at 37° from a.", "The remaining notes are on the crystal's structure and ground state.", "The crystal's relaxation began in space group P-1 with 10 atoms in the primitive cell, and ended within 0.03 Å of the higher symmetry of space group C2/m.", "Another structure of this formula, one built by analogy with a form of Li₂PdSn₂, in space group I4_1/amd, lies 11 meV per atom below the crystal."]}, "run_times": {"this_property": ["r²SCAN single point with independent-particle optics (10 atoms, 288 k-points, 144-point k-mesh for the optics, 140 bands, k·p interpolation between the k-points): 1.9 min on 16 vCPUs (Intel Xeon)."]}}